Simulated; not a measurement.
{"title": "Selective deposition: a molecule's loss from a full layer of aniline on amorphous HfO₂ with 6.7 OH per nm², by H₂ [hydrogen]", "notation": "A star marks what is bound to the surface. Where an atom or a bond is called the face's, it may be the layer's.", "scope": "Only a few sorts of loss were searched, and “the by-product” is whatever leaves the layer. No other isomer of what leaves was searched.", "series": [{"series": "Selective deposition: a molecule's loss from a layer of aniline on each surface, by H₂ [hydrogen]", "what_changes": "the surface"}, {"series": "Selective deposition: a molecule's loss from a layer of each inhibitor on amorphous HfO₂ with 6.7 OH per nm², by H₂ [hydrogen]", "what_changes": "the inhibitor"}, {"series": "Selective deposition: a molecule's loss from a layer of aniline on amorphous HfO₂ with 6.7 OH per nm², by each co-reactant", "what_changes": "the co-reactant"}], "method": {"slab": "The slab was cut from a glass that the learned potential PET-MAD-S 1.6 quenched from the melt, and that r²SCAN+rVV10 relaxed to zero stress. Its lower part is held, and carries three split water molecules. That potential placed the water, and annealed the slab, and r²SCAN+rVV10 then chose among several forms. It carries a layer of C₆H₆N from aniline, held by N–Hf bonds, in place of some of the face's OH (aniline + OH* → C₆H₆N* + H₂O), with 5 in the cell, or 4.2 per nm². Learned potentials proposed that packing, and it's full by our own criterion. For each sort of loss up to three molecules were tried, from the half that the potential finds better held (or the nearest pairs, for a disulfide), and the easiest is given. A weaker one may go sooner, and the last ones later. For this record DFT relaxed all but the 49 held atoms of the slab's 160 (Hf₂₈C₃₀H₃₉N₅O₅₈), in a periodic cell of 11.05 by 10.82 Å at 92° (1.19 nm²) that is 32.5 Å high.", "dft": "Plane-wave PAW DFT, with a cutoff of 540 eV (around which the plane waves fade out), the Γ point alone, Gaussian smearing of 0.01 eV and a dipole correction. Each gas is one molecule in a box, at the same cutoff. Structures were converged on r²SCAN+rVV10's own forces, to 0.03 eV/Å unless a doubt says otherwise, by our optimiser, in which a learned potential only chooses the next point. Each energy is then a single point with a search for lower electronic states, magnetic ones included. The values in HSE06-D3(BJ), optB88-vdW, rev-vdW-DF2 and ωB97M-V are such single points on r²SCAN+rVV10's structures, and not those methods' own minima or saddles.", "search_for_poses": "The bound state is the lowest unreacted one that the searches for reactions met, so only places near the reacting sites were tried.", "search_for_reactions": "The sorts of reaction were chosen by rule, from the molecule's groups and the face's sites. Each was searched with the potential PET-MAD (PET-MAD-S 1.6, learned from r²SCAN without spin), with D3(BJ) added, from many docked starts at a few sites of each kind, by climbing from half-made bonds and by driving them. DFT followed the likeliest paths of the likeliest sorts, going by their tops and by how firmly their products are held. A product is its own path's, and a lower one may lie at another site. A saddle has a negative curvature in DFT, and was followed down on both sides. No barrier was searched for between the gas, the bound state and a path's own start. A lower path, or another reaction altogether, may exist.", "warnings": "The optimiser's points go through the program's interface for dynamics, which can warn of a trajectory's energy whenever the search jumps to an unrelated structure. A real change of electronic state at a given structure shows against its single point, and is then listed as a doubt.", "states": "All of these are r²SCAN+rVV10's, unless a key names another method. An atom's number is its place in the cell, and a bonded neighbour is any atom within about 1.3 times the sum of the covalent radii, which at a saddle can be a mere contact. Energies count from the surface before the step, with any arriving gas far away. An imaginary wavenumber is from DFT's curvature along a direction that the optimiser's model gave, so its size is a lower limit. A slab's gap and edges are those of the whole thin slab at its k-points, surface states and underside included, so they aren't the material's own. Where a molecule has no bound empty level, its LUMO is a state of its box. The dipole is the whole cell's, and is positive where its positive end is on top. Lists of vibrations hold the other atoms still, and so can give a smaller imaginary one. Positions are those of the molecule and the atoms that hold it, with the vacuum along +z."}, "known_errors": ["This method's transition states missed our check against measurements: r²SCAN+rVV10 put 18 of 19, mostly of small molecules on silicon and metals, lower against the gas than experiments do, and was off by 0.38 eV on average (76% of their mean size, or 3.7 decades in a rate at 250 °C), and rev-vdW-DF2 by 0.30 eV (59%). A second check judged r²SCAN+rVV10's mean errors by pass marks that we fixed beforehand. Its measurements are mostly of small molecules, and its desorptions mostly of weakly bound ones, near 200 K. The 55 free-energy barriers to desorption from metals were 22% off, mostly too high, which passes, but is no better than guessing one value for all (rev-vdW-DF2 was 30% off, mostly too low, and misses). Without Au and Ag r²SCAN+rVV10's error is 32%, which would miss. The 31 on bare oxides and graphite were 18% off, which passes (rev-vdW-DF2 was 29% off, and misses). The 20 prefactors of desorption were 1.5 decades off, mostly too high, which only just passes, but is no better than guessing one value for all. The 16 free-energy barriers to a first reaction on metals were 26% off, mostly too low, which misses (rev-vdW-DF2 was 26% off, mostly too low, and misses). The 14 free-energy barriers to a layer's decomposition on metals were 51% off, mostly too high, which misses, and is no better than guessing one value for all (rev-vdW-DF2 was 50% off, and misses). The worst was four times too high, in a perfect layer that left its fragments no free site, and 3 more layers gave no value. The 10 chances that a precursor reacts at a collision were 4.2 decades off, too high in 8, which misses, and is no better than guessing one value for all (rev-vdW-DF2 was 4.0 decades off, too high in 8, and misses). About half of those references are our estimates from the dose that saturates a face, whereas the calculation is for its best site. The 12 chances that H₂ or CH₄ reacts at a collision with a metal were 1.6 decades off, too high in 12, which passes (rev-vdW-DF2 was 1.0 decades off, too high in 10, and passes). The 43 full layers' densities were 27% off, which misses. On metals the outcome was right for 42 of 43 molecules that react on heating, and 18 of 27 that leave whole, which misses. Another 5 of its slowest cases hadn't ended. No rate was checked for a precursor of Mo, Ru or Hf, on a native oxide, or for any precursor on a layer.", "Outside the rates, energies are electronic ones, extrapolated to no smearing, with no zero-point, thermal or entropy terms and no spin–orbit coupling. They hold for this slab and coverage, and the slab's size wasn't varied for this case.", "The layer is one small, perfect patch, and its neighbours' rearranging adds noise to every energy. A molecule beside a gap, a step or an earlier loss may go much sooner. One that has made further bonds to the face or to its neighbours, which this layer leaves out, may go much later.", "These are calculated steps on ideal slabs, and no forecast of whether or where a film grows, even where the methods agree. A rule that we built on such steps called 22 of 50 published cases of selective deposition rightly (44%), where always saying “no selectivity” gets 25."], "doubts": ["This is one patch of 1.2 nm² of one glass, whose sites differ from each other and from other patches'.", "Some of these results are doubtful; see the notes after them."], "binding": {"value": {"quantity": "adsorption energy, which is negative where it binds. With its sign turned it's the barrier to desorption, if none lies in the way of adsorption", "eV": {"r²SCAN+rVV10": -0.07, "HSE06-D3(BJ)": -0.08, "optB88-vdW": -0.06, "rev-vdW-DF2": -0.01, "ωB97M-V": -0.12}, "agreement": "The slab's 5 methods with dispersion agree on the sign, and span 0.11 eV, about a value near zero."}, "held_by": "no bond or hydrogen bond, going by distances", "shortest_distances_Å": {"its H to the face's Hf": 2.86}, "states": {"the surface alone": {"bonded_neighbours_Å": {"O68": "Hf82 2.04, Hf48 2.13, Hf64 2.18", "Hf71": "O79 2.03, O56 2.04, O70 2.16, O61 2.20, O67 2.20, N96 2.11"}, "bader_charges_e": {"O68": -1.36, "Hf71": 2.68}, "gap_eV": {"r²SCAN+rVV10": 2.84, "HSE06-D3(BJ)": 3.63}, "band_edges_from_the_vacuum_eV": {"r²SCAN+rVV10": {"highest_filled": -4.64, "lowest_empty": -1.8}, "HSE06-D3(BJ)": {"highest_filled": -5.01, "lowest_empty": -1.38}}, "dipole_e_Å": 0.19}, "the free molecule": {"bonded_neighbours_Å": {"H161": "H162 0.74", "H162": "H161 0.74"}, "bader_charges_e": {"H161": 0.0, "H162": 0.0}, "homo_lumo_gap_eV": {"r²SCAN+rVV10": 10.91, "HSE06-D3(BJ)": 11.49}}, "the bound molecule": {"bonded_neighbours_Å": {"O68": "Hf82 2.04, Hf48 2.12, Hf64 2.19", "Hf71": "O79 2.03, O56 2.07, O70 2.16, O61 2.18, O67 2.19, N96 2.11", "H161": "H162 0.75", "H162": "H161 0.75"}, "bader_charges_e": {"O68": -1.36, "Hf71": 2.68, "H161": 0.02, "H162": -0.04, "sum over the atoms from the gas": -0.02}, "gap_eV": {"r²SCAN+rVV10": 2.92, "HSE06-D3(BJ)": 3.71}, "dipole_e_Å": 0.2}}, "vibrations": {"method": "r²SCAN+rVV10, harmonic, with imaginary wavenumbers written as negative", "moving_atoms": "H2", "zero_point_energy_less_the_reactants_eV": 0.11, "wavenumbers_per_cm": [4250, 572, 490, 404, 303, 193]}, "positions_Å": "Hf48 3.39 7.98 12.18; O56 6.76 6.88 13.47; O61 8.29 4.70 14.83; Hf64 2.21 10.08 14.78; O67 7.93 8.74 14.89; O68 2.98 8.10 14.25; O70 5.82 5.39 15.94; Hf71 7.49 6.65 15.39; O79 9.50 6.82 15.59; Hf82 1.88 6.80 15.38; N96 7.05 7.33 17.34; H161 4.85 8.32 15.44; H162 5.35 8.45 15.98"}, "reactions": [{"sort": "the group's replacement by the co-reactant", "equation": "C₆H₆N* + H₂ → aniline + H*", "reacting_bonds": {"where_the_path's_search_began": "at a Hf atom bonded to one N and five O, for the second molecule that was tried", "bonds_to_form": ["H162–N96", "H161–Hf71"], "bonds_to_break": ["H161–H162"], "bonds_free_to_break_or_stay": ["N96–Hf71"]}, "outcome": "One saddle was found on the path. Another proposed path has a saddle 0.15 eV lower in r²SCAN+rVV10, but was passed over, as its product was poorer or its other stages higher or not found.", "values": [{"quantity": "barrier, from the bound molecule to the highest saddle", "eV": {"r²SCAN+rVV10": 1.05, "HSE06-D3(BJ)": 1.03, "optB88-vdW": 1.08, "rev-vdW-DF2": 1.01, "ωB97M-V": 1.14}, "agreement": "The slab's 5 methods with dispersion span 0.13 eV, or 12% of r²SCAN+rVV10's value."}, {"quantity": "energy of the highest saddle, from the reactants apart", "eV": {"r²SCAN+rVV10": 0.98, "HSE06-D3(BJ)": 0.96, "optB88-vdW": 1.02, "rev-vdW-DF2": 1.0, "ωB97M-V": 1.02}, "agreement": "The slab's 5 methods with dispersion agree on the sign, and span 0.06 eV, or 6% of r²SCAN+rVV10's value."}, {"quantity": "reaction energy with all the products on the surface, from the reactants apart", "eV": {"r²SCAN+rVV10": 0.92, "HSE06-D3(BJ)": 0.85, "optB88-vdW": 0.9, "rev-vdW-DF2": 0.9, "ωB97M-V": 0.76}, "agreement": "The slab's 5 methods with dispersion agree on the sign, and span 0.16 eV, or 17% of r²SCAN+rVV10's value."}, {"quantity": "reaction energy with the by-product in the gas, from the reactants apart", "eV": {"r²SCAN+rVV10": 1.56, "HSE06-D3(BJ)": 1.59, "optB88-vdW": 1.67, "rev-vdW-DF2": 1.39, "ωB97M-V": 1.56}, "agreement": "The slab's 5 methods with dispersion agree on the sign, and span 0.28 eV, or 18% of r²SCAN+rVV10's value."}, {"quantity": "desorption energy of the by-product, which includes the surface's relaxation afterwards, with no barrier searched for", "eV": {"r²SCAN+rVV10": 0.64, "HSE06-D3(BJ)": 0.74, "optB88-vdW": 0.77, "rev-vdW-DF2": 0.49, "ωB97M-V": 0.81}, "agreement": "The slab's 5 methods with dispersion agree on the sign, and span 0.32 eV, or 50% of r²SCAN+rVV10's value."}], "states": [{"state": "the path's start", "is": "a minimum", "energy_eV": -0.07, "lengths_Å": {"H162–N96": 2.44, "H161–Hf71": 3.13, "H161–H162": 0.75, "N96–Hf71": 2.11}, "bonded_neighbours_Å": {"Hf71": "O79 2.03, O56 2.07, O70 2.16, O61 2.18, O67 2.19, N96 2.11", "N96": "H103 1.02, C97 1.37, Hf71 2.11", "H161": "H162 0.75", "H162": "H161 0.75"}, "bader_charges_e": {"Hf71": 2.68, "N96": -1.35, "H161": 0.02, "H162": -0.04, "sum over the atoms from the gas": -0.02}, "gap_eV": {"r²SCAN+rVV10": 2.92, "HSE06-D3(BJ)": 3.71}, "dipole_e_Å": 0.2}, {"state": "the saddle", "is": "a saddle", "energy_eV": 0.98, "lengths_Å": {"H162–N96": 1.2, "H161–Hf71": 2.06, "H161–H162": 1.17, "N96–Hf71": 2.29}, "angles_deg": {"H161–H162–N96": 152, "Hf71–N96–H162": 66, "H162–H161–Hf71": 77, "N96–Hf71–H161": 63}, "imaginary_wavenumber_per_cm": 721, "bonded_neighbours_Å": {"Hf71": "O56 2.02, O79 2.07, O70 2.15, O61 2.23, O67 2.24, H161 2.06, H162 2.12, N96 2.29", "N96": "H103 1.03, H162 1.20, C97 1.41, Hf71 2.29", "H161": "Hf71 2.06", "H162": "N96 1.20, Hf71 2.12"}, "bader_charges_e": {"Hf71": 2.66, "N96": -1.29, "H161": -0.47, "H162": 0.34}, "gap_eV": {"r²SCAN+rVV10": 3.11, "HSE06-D3(BJ)": 3.88}, "dipole_e_Å": 0.37}, {"state": "the path's end", "is": "a minimum", "energy_eV": 0.92, "lengths_Å": {"H162–N96": 1.03, "H161–Hf71": 1.94, "H161–H162": 1.77, "N96–Hf71": 2.4}, "bonded_neighbours_Å": {"Hf71": "H161 1.94, O56 2.00, O79 2.11, O70 2.15, O67 2.24, O61 2.30, N96 2.40", "N96": "H162 1.03, H103 1.03, C97 1.44, Hf71 2.40", "H161": "Hf71 1.94", "H162": "N96 1.03"}, "bader_charges_e": {"Hf71": 2.62, "N96": -1.23, "H161": -0.57, "H162": 0.41}, "gap_eV": {"r²SCAN+rVV10": 3.15, "HSE06-D3(BJ)": 3.93}, "dipole_e_Å": 0.46}, {"state": "the surface after the step", "is": "a minimum", "lengths_Å": {"H161–Hf71": 1.91}, "bonded_neighbours_Å": {"Hf71": "H161 1.91, O56 2.02, O79 2.04, O70 2.13, O67 2.18, O61 2.21", "H161": "Hf71 1.91"}, "bader_charges_e": {"Hf71": 2.61, "H161": -0.6}, "gap_eV": {"r²SCAN+rVV10": 2.75, "HSE06-D3(BJ)": 3.55}, "band_edges_from_the_vacuum_eV": {"r²SCAN+rVV10": {"highest_filled": -4.64, "lowest_empty": -1.89}, "HSE06-D3(BJ)": {"highest_filled": -5.01, "lowest_empty": -1.47}}, "dipole_e_Å": 0.13}, {"state": "the leaving gas", "is": "a molecule of C₆H₇N", "lengths_Å": {"H162–N96": 1.01}, "bonded_neighbours_Å": {"N96": "H162 1.01, H103 1.01, C97 1.39", "H162": "N96 1.01"}, "bader_charges_e": {"N96": -1.15, "H162": 0.39}, "homo_lumo_gap_eV": {"r²SCAN+rVV10": 4.29, "HSE06-D3(BJ)": 5.05}}], "vibrations_at_its_top": {"method": "r²SCAN+rVV10, harmonic, with imaginary wavenumbers written as negative", "moving_atoms": "C6H9N2", "zero_point_energy_less_the_reactants_eV": 0.12, "wavenumbers_per_cm": [3422, 3262, 3204, 3179, 3170, 3157, 3127, 1774, 1637, 1626, 1591, 1522, 1483, 1432, 1378, 1359, 1308, 1267, 1247, 1187, 1176, 1096, 1045, 1024, 1012, 1008, 981, 918, 913, 858, 846, 835, 770, 725, 697, 646, 631, 557, 518, 490, 475, 427, 346, 286, 212, 128, 121, 106, 73, 55, -709]}, "positions_Å": {"the saddle": "Hf71 7.37 6.67 15.37; N96 6.93 7.42 17.49; C97 7.49 8.42 18.32; C98 8.83 8.78 18.22; C99 9.35 9.78 19.02; C100 8.55 10.44 19.95; C101 7.21 10.07 20.07; C102 6.68 9.07 19.27; H103 6.23 6.89 18.01; H104 9.48 8.22 17.56; H105 10.40 10.01 18.95; H106 8.96 11.22 20.57; H107 6.58 10.56 20.81; H108 5.65 8.74 19.39; H161 5.69 7.83 15.60; H162 6.19 7.87 16.65", "the surface after the step": "O56 6.74 6.90 13.47; O61 8.29 4.70 14.81; O67 7.92 8.76 14.86; O70 5.84 5.42 15.89; Hf71 7.46 6.69 15.35; O79 9.47 6.84 15.62; H161 6.83 7.54 16.93"}}], "rates": {"about": "Rates are by transition-state theory, from each named method's energies on r²SCAN+rVV10's structures, with a value for each temperature. The spread is the range of the methods' logarithms. rev-vdW-DF2 and optB88-vdW are close kin, so their agreement shows little. Gases are ideal, with their translation, rigid rotation, symmetry number and spin. Calculated vibrations are r²SCAN+rVV10's harmonic ones, of the whole molecule and of the surface's light atoms that it engages. A small imaginary one counts as real, and any under 50 cm⁻¹ is raised to that. Every site is taken to cover 0.2 nm², to match the calculated one, to ignore its neighbours and to trap each molecule that strikes it while it's empty. Desorption follows from that by detailed balance. “At once” marks a constant over kT/h, about 10¹³ s⁻¹, where this theory fails and no spread is given. A reaction's rate is how fast an unreacted site is converted for good, if that were its only reaction. A layer's group that leaves as a molecule counts as lost only once it's in the gas. The rate includes the wait for a molecule, so it can't exceed the collisions, and methods that all reach that limit may still differ on the barrier. Tunnelling, other conformers and a weakly bound molecule's free gliding are left out, so the spread isn't the whole error. These are single steps on an ideal face, and not rates of growth.", "celsius": [150, 250, 350, 450], "gas_pressure_Pa": 10, "log10_collisions_with_a_site_per_second": [5.3, 5.2, 5.2, 5.1], "the_whole_molecule": {"vibrations": "calculated", "entropy_of_adsorption_J_per_mol_K_at_250_C_and_1_bar": -103, "desorption": {"log10_rate_constant_per_second": {"r²SCAN+rVV10": ["at once", "at once", "at once", "at once"], "rev-vdW-DF2": ["at once", "at once", "at once", "at once"], "optB88-vdW": ["at once", "at once", "at once", "at once"], "HSE06-D3(BJ)": ["at once", "at once", "at once", "at once"], "ωB97M-V": ["at once", "at once", "at once", "at once"]}}, "log10_share_of_sites_taken_if_it_did_not_react": {"r²SCAN+rVV10": [-9.6, -9.5, -9.5, -9.5], "rev-vdW-DF2": [-10.2, -10.1, -9.9, -9.9], "optB88-vdW": [-9.7, -9.6, -9.6, -9.5], "HSE06-D3(BJ)": [-9.4, -9.4, -9.4, -9.4], "ωB97M-V": [-8.9, -9.0, -9.1, -9.1], "spread": [1.3, 1.1, 0.8, 0.8]}}, "reactions": [{"equation": "C₆H₆N* + H₂ → aniline + H*", "vibrations": "calculated", "over_its_transition_state_from_the_bound_molecule": {"log10_prefactor_per_second_at_250_C": 11.7, "arrhenius_activation_energy_eV_at_250_C": {"r²SCAN+rVV10": 1.01, "rev-vdW-DF2": 0.97, "optB88-vdW": 1.04, "HSE06-D3(BJ)": 0.99, "ωB97M-V": 1.1}, "log10_rate_constant_per_second": {"r²SCAN+rVV10": [-0.3, 2.0, 3.5, 4.6], "rev-vdW-DF2": [0.2, 2.4, 3.9, 4.9], "optB88-vdW": [-0.7, 1.7, 3.3, 4.4], "HSE06-D3(BJ)": [-0.1, 2.2, 3.7, 4.8], "ωB97M-V": [-1.4, 1.1, 2.8, 4.0], "spread": [1.6, 1.3, 1.1, 0.9]}}, "log10_reverse_rate_constant_per_second": {"r²SCAN+rVV10": ["at once", "at once", "at once", 13.1], "rev-vdW-DF2": ["at once", 12.9, 12.9, 12.9], "optB88-vdW": [12.6, 12.7, 12.7, 12.7], "HSE06-D3(BJ)": [12.8, 12.8, 12.8, 12.8], "ωB97M-V": [10.9, 11.3, 11.5, 11.7], "spread": [null, null, null, 1.4]}, "desorption_of_its_by_product": {"log10_rate_constant_per_second": {"r²SCAN+rVV10": [12.0, "at once", "at once", "at once"], "rev-vdW-DF2": ["at once", "at once", "at once", "at once"], "optB88-vdW": [10.5, 12.0, 13.0, "at once"], "HSE06-D3(BJ)": [10.8, 12.3, "at once", "at once"], "ωB97M-V": [10.1, 11.7, 12.7, "at once"]}}, "log10_chance_that_a_colliding_molecule_reacts_before_it_leaves": {"r²SCAN+rVV10": [-16.5, -13.1, -11.2, -10.0], "rev-vdW-DF2": [-15.4, -12.9, -11.3, -10.1], "optB88-vdW": [-17.7, -13.9, -11.6, -10.3], "HSE06-D3(BJ)": [-16.7, -13.1, -11.0, -9.8], "ωB97M-V": [-16.5, -13.3, -11.5, -10.2], "spread": [2.3, 1.0, 0.6, 0.5]}, "log10_rate_per_site_per_second": {"r²SCAN+rVV10": [-11.2, -7.9, -6.1, -4.8], "rev-vdW-DF2": [-10.1, -7.7, -6.1, -4.9], "optB88-vdW": [-12.5, -8.7, -6.5, -5.1], "HSE06-D3(BJ)": [-11.5, -7.9, -5.9, -4.7], "ωB97M-V": [-11.2, -8.1, -6.3, -5.1], "spread": [2.4, 1.0, 0.6, 0.4]}}]}, "notes_on_the_results": {"doubts": ["The layer is crowded, in that its weakest molecule gains 0.5 eV less than a lone one in r²SCAN+rVV10. Any one molecule's loss can relieve that, so a fast loss may only thin the layer."]}, "run_times": ["r²SCAN+rVV10 relaxation, with the learned potential PET-MAD choosing the steps, 5 runs (148 to 162 atoms): 76 to 164 s each on 16 vCPUs (AMD EPYC).", "r²SCAN+rVV10 single point, with a search for lower electronic states, 8 runs (148 to 162 atoms): 193 to 382 s each on 16 vCPUs (AMD EPYC).", "r²SCAN+rVV10 relaxation of a molecule in the DFT code, with the learned potential PET-MAD choosing the steps, 2 runs (2 to 14 atoms): 13 to 39 s each on 8 vCPUs (AMD EPYC).", "r²SCAN+rVV10 single point of a molecule in the DFT code, with a search for lower electronic states, 2 runs (2 to 14 atoms): 18 to 62 s each on 8 vCPUs (AMD EPYC).", "search for the step's paths with the learned potential PET-MAD and D3(BJ) (162 atoms): 6,400 s on 32 vCPUs (AMD EPYC).", "r²SCAN+rVV10 search for saddles and their ends in the DFT code, with the learned potential PET-MAD choosing the steps (162 atoms): 1,168 s on 16 vCPUs (AMD EPYC).", "anneals by molecular dynamics, and relaxations with a learned potential, and not DFT (148 atoms): 52 s on one shared H100.", "rev-vdW-DF2 single point of a molecule in the DFT code, with a search for lower electronic states, 2 runs (2 to 14 atoms): 10 to 34 s each on 8 vCPUs (AMD EPYC).", "optB88-vdW single point of a molecule in the DFT code, with a search for lower electronic states, 2 runs (2 to 14 atoms): 10 to 35 s each on 8 vCPUs (AMD EPYC).", "HSE06-D3(BJ) single point of a molecule in the DFT code, with a search for lower electronic states, 2 runs (2 to 14 atoms): 9 to 45 s each on 8 vCPUs (AMD EPYC).", "ωB97M-V single point of a molecule in the DFT code, with a search for lower electronic states, 2 runs (2 to 14 atoms): 25 to 96 s each on 8 vCPUs (AMD EPYC).", "rev-vdW-DF2 single point, with a search for lower electronic states (160 atoms): 109 s on 16 vCPUs (Intel Xeon).", "optB88-vdW single point, with a search for lower electronic states (160 atoms): 81 s on 16 vCPUs (AMD EPYC).", "HSE06-D3(BJ) single point, with a search for lower electronic states (160 atoms): 23 s on one H100.", "ωB97M-V single point, with a search for lower electronic states (160 atoms): 41 s on one H200.", "rev-vdW-DF2 single points on 4 structures in the DFT code, with a search for lower electronic states (162 atoms): 325 s on 16 vCPUs (AMD EPYC).", "optB88-vdW single points on 4 structures in the DFT code, with a search for lower electronic states (162 atoms): 406 s on 16 vCPUs (AMD EPYC).", "HSE06-D3(BJ) single points on 4 structures in the DFT code, with a search for lower electronic states (162 atoms): 94 s on one H200.", "ωB97M-V single points on 4 structures in the DFT code, with a search for lower electronic states (162 atoms): 173 s on one H200.", "r²SCAN+rVV10 force constants by finite differences in the DFT code, 9 runs (148 to 162 atoms): 158 to 1,490 s each on 16 vCPUs (AMD EPYC).", "r²SCAN+rVV10 force constants by finite differences in the DFT code, 2 runs (2 to 14 atoms): 25 to 479 s each on 8 vCPUs (AMD EPYC)."]}